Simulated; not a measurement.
{"formula": "NbCuIn", "space_group": "I4mm", "property": "relaxed structure and formation energy", "method": {"name": "r²SCAN", "program": "dft", "known_error": "On alloys and other crystals with few anions or none in our tests, it missed measured formation enthalpies by 0.05 eV per atom and volumes by 1.5% on average. Its competing phases and elements may have used any of our builds. Put on one zero, their energies agreed within 0.13 meV per atom in nine of ten, but about one magnetic run in fifty ended in another state."}, "notes": ["A learned potential took the relaxation's first steps, and DFT finished it. No distortion of lower symmetry was looked for, except any that an order of spins or orbitals brings, so the crystal may be unstable against one.", "The hull is built from a list of measured and predicted phases of these elements, in the same method. Most of those were relaxed by a learned potential and then loosely by DFT, which in a few left the potential's cell as it was.", "In our tests the cohesive energies of 22 transition metals missed by 0.4 eV per atom on average, and a compound carries its elements' errors in proportion.", "The states at the Fermi level are averaged over about 0.1 eV.", "The formation energy is relative to bcc Nb, fcc Cu and tetragonal In."], "values": {"formation_energy_eV_per_atom": -0.009, "energy_above_hull_meV_per_atom": 66, "cohesive_energy_eV_per_atom": 4.25, "band_gap_eV": 0.0, "states_at_fermi_level_per_eV_per_atom": 0.35, "unenhanced_sommerfeld_coefficient_mJ_per_K2_per_mol_of_atoms": 0.83, "density_g_per_cm3": 8.95, "volume_Å3_per_atom": 16.77, "magnetic_order": "none", "dimensions_of_bonding": 3, "is_polar": true, "nearest_neighbours_Å": {"Nb–Cu": 2.72, "Cu–In": 2.74}, "neighbours": {"Nb": "4 Cu at 2.72 Å, 4 Nb at 2.98 Å and 4 In at 3.03 Å", "Cu": "4 Nb at 2.72 Å, 4 In at 2.74 Å and 4 Cu at 2.98 Å [cuboctahedron]", "In": "4 Cu at 2.74 Å, 4 In at 2.98 Å and 4 Nb at 3.03 Å"}, "lowest_mixture_of_other_formulas": [{"formula": "NbCu2", "space_group": "P6/mmm", "share_of_atoms": 0.5, "formation_energy_eV_per_atom": -0.02, "structure_is_by_analogy": true}, {"formula": "Nb2In5", "space_group": "P4/mbm", "share_of_atoms": 0.449, "formation_energy_eV_per_atom": -0.135, "structure_is_by_analogy": true}, {"formula": "Nb3In", "space_group": "P4/mmm", "share_of_atoms": 0.051, "formation_energy_eV_per_atom": -0.085, "structure_is_from": "Alexandria"}], "energy_above_that_mixture_meV_per_atom": 66}, "structure": {"cell": {"a": 2.985, "c": 11.296}, "sites": [["Nb", "2a", 0, 0, 0], ["Cu", "2a", 0, 0, 0.3482], ["In", "2a", 0, 0, 0.6929]], "relaxed_in": "r²SCAN", "before_relaxation": {"source": "a calculated one from the Alexandria database", "space_group": "I4mm", "cell": {"a": 3.007, "c": 11.454}, "sites": [["Nb", "2a", 0, 0, 0], ["Cu", "2a", 0, 0, 0.3488], ["In", "2a", 0, 0, 0.6908]]}}, "notes_on_the_results": {"notes": ["Another structure of this formula, one built by analogy with a form of NbCuAl, in space group Amm2, lies 47 meV per atom above the crystal.", "No lower state came from starting with parallel spins. The first, coarse run had moments, which died in the relaxation."]}, "run_times": {"relaxation_and_ground_state": ["The learned potential PET-MAD, first guess at the structure, which DFT may not use (3 atoms): 16 s on 4 vCPUs (AMD EPYC).", "r²SCAN single point, 4 runs (3 atoms): from 7 s (800 k-points, light settings) to 12 s (800 k-points, spin-polarised, light settings) on 4 vCPUs (Intel Xeon), summing to 39 s.", "r²SCAN relaxation, 2 runs (3 atoms, 800 k-points, spin-polarised, 6 steps): 21 s each on 4 vCPUs (Intel Xeon).", "r²SCAN relaxation (3 atoms, 4,096 k-points, 4 steps): 8 s on 16 vCPUs (AMD EPYC).", "r²SCAN single point with band energies (3 atoms, 1,125 k-points, bands at 351 k-points): 18 s on 4 vCPUs (Intel Xeon).", "Together these used 9.8 vCPU-minutes."]}}